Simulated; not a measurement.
{"what": "The passage of one Sc atom through monolayer h-BN with a four-atom hole (one B and its three neighbours).", "series": ["Metals through monolayer h-BN with a four-atom hole (one B and its three neighbours) (the metal changes)", "Sc through openings in monolayer h-BN (the opening changes)"], "method": "Plane-wave PAW DFT in our DFT code, with a smooth cutoff about 510 eV, Gaussian smearing of 0.01 eV, a dipole correction and a search for lower electronic states at each minimum and top. Structures, and every value that names no other method, are from r²SCAN+rVV10 on Γ alone, at its own lattice constant. The values of HSE06+rVV10, rev-vdW-DF2, RPBE are single points at those structures, and not their own minima or saddles. HSE06's rVV10 has our DFT code's own fitted damping. RPBE has no dispersion. The periodic cell is neutral, with one guest, and the sheet free-standing, with no substrate, metal film or field. Energies are static, with no zero-point or thermal terms, and with collinear spin and no spin–orbit coupling.", "search": "The learned potential PET-MAD-S 1.6 proposed the structures: it dropped the atom on up to ten spots of each face (or of one, where they're alike) and put it at 16 random places in the sheet, all within 3.1 Å of the defect's middle. The minima and tops given here were then relaxed in r²SCAN+rVV10, with every atom free and the cell fixed, the tops by a climbing elastic band. The atom was also dropped into the widest channel in r²SCAN+rVV10 itself. The path is the lowest over all those hops, which may be joined through copies by symmetry. Hops that looked far lower than the highest weren't climbed. No path was tried on which the atom stays behind in place of one of the sheet's, so a lower route may exist.", "lab_check": "The barriers are unchecked, as we found no measured one for a metal's passage through a known opening. Against related measurements, mostly on supported sheets or bulk crystals, r²SCAN+rVV10 missed two of our marks. Taking a top under the free atom's energy plus 0.3 eV as passable, it gave 4 of 5 reported outcomes (3 of them inferred with DFT's help), but not the only one that was blocked, Au at bilayer silica. For K on graphene it gave a binding 46% (0.46 eV) stronger, and a height just over 7% lower, than those on graphite, against marks of 25% and 7%. It met our marks on 6 bond lengths in graphene's holes (1.2% off on average; 4 are EXAFS fits of N-doped carbon powders) and on adatoms' sites and magnetism (5 of 6 right, but not Co's site).", "known_errors": "The search can miss a lower path or minimum. A second one, with other random starts and twice the effort, moved 5 of 58 random cases' barriers by over 0.1 eV: one down by 0.4 eV (53%), and four up by 8 to 14%. Another learned potential led DFT to a barrier over 0.1 eV lower in 2 of 27 (by 4 to 5%), and to such a deeper minimum in 1 of 28 (by 7% of its binding). Cells about twice as large moved 10 barriers by 0.05 eV on average (1.5% of their mean, but 45% of the smallest), and their binding energies by up to 7%, though the cases that depend most on the k-mesh weren't among them. In 4 cases VASP, on the same structures, differed by up to 0.02 eV in the barrier (at most 8%) and up to 0.13 eV in the binding energy (29% of that one).", "definitions": "A minimum counts if the guest has pulled none of the sheet's atoms from its place and lies within 3.9 Å of the defect's axis, or else only where no other was found. A landing is the lowest such one that an atom dropped from that side relaxed into, which can lie within the sheet, or at which the proposed paths stopped at over 0.5 Å from the middle on that side, if the way from there has the same top. A barrier is the path's top over that landing, so it leaves out the energy to get away again afterwards. The binding energy is the free atom's and the empty sheet's, less that of the deepest minimum that counts, which needn't lie on the path. A height is over the sheet's middle plane, as that lies about the atom. The solid metal is hcp Sc.", "empty_sheet": {"cell": "B35N33", "unstrained_lattice_constant_A": 2.499, "faces_are_alike": true, "widest_straight_channel_radius_to_the_nuclei_A": 2.35, "buckling_A": 0.0, "cell_moment_muB": {"r²SCAN+rVV10": 0.0, "HSE06+rVV10": 0.0, "rev-vdW-DF2": 0.0, "RPBE": 0.0}, "highest_filled_and_lowest_empty_level_from_the_upper_vacuum_eV": {"r²SCAN+rVV10": [-6.24, -2.05], "HSE06+rVV10": [-6.78, -1.82]}, "about": "This is the lowest form that was found from starts near the plain cut. One whose atoms have hopped to other sites could be lower.", "largest_move_as_the_opening_relaxed_A": 0.27}, "free_atom_moment_muB": {"r²SCAN+rVV10": 1.0, "HSE06+rVV10": 1.0, "rev-vdW-DF2": 1.0, "RPBE": 1.0}, "outcome": "From above the atom relaxes as far as it does from below, so no barrier was found on the way in. What holds it back is the depth of its minimum. In r²SCAN+rVV10 the opening holds the atom 2.3 eV more tightly than the perfect sheet does, so getting away costs more than passing.", "energies": {"barrier_from_above_eV": {"r²SCAN+rVV10": 0.0}, "binding_energy_eV": {"r²SCAN+rVV10": 2.99, "HSE06+rVV10": 2.5, "rev-vdW-DF2": 2.88, "RPBE": 2.27}, "deepest_minimum_over_the_solid_metal_eV": {"r²SCAN+rVV10": 1.2}, "deepest_minimum_over_an_adatom_on_the_perfect_sheet_eV": {"r²SCAN+rVV10": -2.34, "HSE06+rVV10": -2.22, "rev-vdW-DF2": -2.34, "RPBE": -2.34}}, "agreement": {"binding_energy": "The 4 functionals span 0.72 eV (24% of r²SCAN+rVV10's value), and agree on the sign."}, "landing_from_above": {"height_A": -0.01, "nearest_neighbours_A": {"B": [2.32, 2.32, 2.4, 2.4, 2.45, 2.45], "N": [2.54, 2.54]}, "guest_hirshfeld_moment_muB": 0.39, "guest_bader_charge_e": 1.48, "largest_move_of_a_sheet_atom_A": 0.07, "cell_moment_muB": {"r²SCAN+rVV10": 1.0, "HSE06+rVV10": 1.0, "rev-vdW-DF2": 1.0, "RPBE": 1.0}, "highest_filled_and_lowest_empty_level_from_the_upper_vacuum_eV": {"r²SCAN+rVV10": [-3.45, -2.76], "HSE06+rVV10": [-3.72, -2.52]}}, "structures": {"about": "Cartesian positions in Å, from r²SCAN+rVV10, of the guest and of 24 of the sheet's atoms about its way.", "cell": [[14.996, 0.0, 0.0], [-7.498, 12.987, 0.0], [0.0, 0.0, 14.0]], "empty": ["B -1.00 2.13 0.00", "N -1.22 3.57 0.00", "B 2.49 -4.29 0.00", "B 1.34 -1.93 0.00", "N 2.48 -2.84 0.00", "B 2.34 -0.19 0.00", "N 3.70 -0.73 0.00", "B 1.00 2.13 0.00", "N 2.26 1.31 0.00", "B 0.00 4.34 0.00", "N 1.22 3.57 0.00", "B 3.76 -2.17 0.00", "B 3.61 2.09 0.00", "B -4.96 -0.01 0.00", "N -3.70 -0.73 0.00", "B -2.49 -4.29 0.00", "B -3.76 -2.17 0.00", "N -2.48 -2.84 0.00", "B -2.34 -0.19 0.00", "B -3.61 2.09 0.00", "N -2.26 1.31 0.00", "B 0.00 -4.17 0.00", "B -1.34 -1.93 0.00", "N 0.00 -2.61 0.00"], "landing_from_above": ["Sc -0.06 -0.04 -0.01", "B -1.01 2.17 0.00", "N -1.21 3.60 0.00", "B 2.50 -4.29 0.00", "B 1.38 -1.96 0.00", "N 2.51 -2.85 0.00", "B 2.38 -0.20 0.00", "N 3.72 -0.75 0.00", "B 1.01 2.16 0.00", "N 2.27 1.31 0.00", "B 0.00 4.36 0.01", "N 1.21 3.60 0.00", "B 3.78 -2.18 0.01", "B 3.62 2.09 0.00", "B -4.96 -0.02 0.00", "N -3.73 -0.76 0.00", "B -2.50 -4.29 0.00", "B -3.79 -2.19 0.00", "N -2.53 -2.85 0.00", "B -2.37 -0.26 -0.01", "B -3.61 2.08 -0.01", "N -2.23 1.29 -0.01", "B 0.00 -4.16 -0.01", "B -1.41 -1.92 -0.01", "N 0.00 -2.58 -0.01"]}, "run_times": ["relaxation with r²SCAN+rVV10 in our DFT code (2 atoms): 4 s on 8 vCPUs (AMD EPYC).", "starting structures, relaxed by the learned potential PET-MAD-S 1.6 (68 atoms): 52 s on 4 vCPUs (AMD EPYC).", "r²SCAN+rVV10 relaxations in our DFT code, with searches for lower electronic states, 22 runs (68 to 69 atoms): 28 to 224 s each on 16 vCPUs (AMD EPYC, Intel Xeon).", "a search for resting places and paths, by the learned potential PET-MAD-S 1.6 (69 atoms): 137 s on 8 vCPUs (AMD EPYC).", "single points in our DFT code, with searches for lower electronic states, by r²SCAN+rVV10, rev-vdW-DF2, RPBE, 3 runs (1 to 69 atoms): 40 to 158 s each on 16 vCPUs (AMD EPYC, Intel Xeon).", "HSE06+rVV10 single point in our DFT code, started from r²SCAN+rVV10's, with searches for lower electronic states (69 atoms): 25 s on one H100.", "HSE06+rVV10 single point in our DFT code, started from r²SCAN+rVV10's, with searches for lower electronic states, 2 runs (1 to 68 atoms): 18 to 24 s each on one H200.", "r²SCAN+rVV10 relaxation of the solid metal in our DFT code (2 atoms): 41 s on 8 vCPUs (Intel Xeon)."]}